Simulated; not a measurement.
{"material": "amorphous SiO₂/largely crystalline HfO₂ with an oxide layer of 75% Mg and 25% Ba", "family": "dipole layers between amorphous silica and largely crystalline hafnia", "design": {"dopant": "Mg", "codopant": "Ba", "share": 25}, "added_cations_1e14_per_cm2": {"Ba": 1.81, "Mg": 5.44}, "method": "Learned potentials made this structure. NEP89 quenched the two films, and PET-MAD relaxed them, and then, with every mass set to 25 u, melted the middle of the stack at 5000 K, held it at 3200 K for 4.5 ps, cooled it to 1400 K in 9 ps and then to 100 K, and relaxed it. r²SCAN at 500 eV (PAW, Γ point, dipole correction) then relaxed it for up to 12 steps, towards 0.12 eV/Å. Atoms tagged 0 stayed where the potentials put them, and those tagged 2 moved as one body. The undoped stacks' and crystalline oxides' values were calculated beforehand in the DFT code, with the same PAW files. A threshold shift is the vacuum step of a blank, which is the same stack with a layer of HfO₂, less this stack's.", "check_against_measurements": "This method missed its check: for six elements, differences between mean shifts were 0.32 V off, where 0.25 was allowed and predicting no change gives 0.44. That supports a large change's direction, and not its size. The other quantities are unchecked. No measured shift was compared for Ba.", "limits": "There is no silicon channel, gate metal or fixed charge, and the layer was put at the interface by hand. The potentials have no explicit long-range electrostatics. PET-MAD's energies favour large dipoles more than r²SCAN's do, so it probably exaggerates differences between layers. The slab's free faces can set its gap. The melt's height is fixed by an assumed volume for each oxide, which the added thickness mostly repeats.", "note": "This is one small glass. Its step scatters from glass to glass by 0.6 to 1.2 V, depending on the layer, so only the mean of many is a prediction. A state's shares are as the DFT code divides it among the atoms, and another division would give other shares.", "zero_of_the_shifts": "The blank only adds HfO₂ to HfO₂, which should shift nothing, yet its vacuum step lies 0.26 ± 0.05 V from that of the stack with no layer, for an unknown cause. So the zero of these shifts is unsure by about that much, and those from the blank were mostly more negative than the measured ones.", "threshold_shift_of_all_cells_V": {"mean": -0.705, "standard_error": 0.079, "cells": 128, "mean_from_the_stack_with_no_layer": -0.441}, "r2SCAN": {"vacuum_step_hafnia_less_silica_eV": 0.505, "slab_gap_eV": 3.691, "highest_filled_state_shares": {"O": 0.95, "Si": 0.0, "Hf": 0.04, "Ba": 0.0, "Mg": 0.0}, "lowest_empty_state_shares": {"O": 0.69, "Si": 0.26, "Hf": 0.0, "Ba": 0.02, "Mg": 0.03}, "threshold_shift_V": -1.512, "largest_force_left_eV_per_angstrom": 0.114, "dopants": {"Ba": {"effective_coordination_number": 5.67, "oxygen_bond_angstrom": 2.742, "share_of_its_oxygens_on_Si": 0.93, "share_of_its_oxygens_on_Hf": 0.14}, "Mg": {"effective_coordination_number": 4.1, "oxygen_bond_angstrom": 2.019, "share_of_its_oxygens_on_Si": 0.64, "share_of_its_oxygens_on_Hf": 0.45}}, "Si_O_Si_bridges": 40, "oxygens_on_one_Si": 17, "O_O_bonds": 0}, "structure_from_the_learned_potentials": {"cell_angstrom": [10.5, 10.5, 28.0], "elements": "O Si O Si O O O O O O Si O Si O O O O Si O Si O O O Si O O Si O O O O Si Si Si O O Si O Si O O O O O O O Si Si Si O Si O Si Si O Si O O O O Si O Si Si O O O O O O Si O O Hf O O Hf Hf Hf Hf O Hf O O Hf O Hf Hf Hf Hf O Hf O O O Hf O O Hf Hf O O O O O O O O O O O Hf Hf O O O O O Hf O Hf Hf O Hf Hf O O O Hf O O O O O O O Hf O O O O O O O O Ba Ba Mg O O O Mg O Mg O Mg Mg O Mg O", "tags": "0111001110100100101001000110011000001110001100011101000001111011111110112112122221121222211112211221122221221212112122212112111222211211111212111111111111111111", "positions_angstrom": [[3.092, 1.121, 7.439], [1.067, 9.212, 10.415], [5.472, 5.972, 9.392], [6.287, 7.184, 10.243], [2.183, 6.984, 5.648], [3.866, 6.94, 7.688], [1.945, 2.062, 9.622], [10.475, 8.019, 9.96], [0.402, 2.122, 11.94], [9.058, 6.115, 8.357], [4.013, 1.642, 13.268], [5.565, 9.463, 7.281], [1.804, 0.98, 8.404], [0.405, 5.44, 10.156], [3.583, 2.873, 5.625], [0.832, 9.074, 6.286], [0.028, 10.154, 11.251], [8.568, 6.41, 6.847], [1.743, 10.032, 9.173], [7.041, 9.083, 7.842], [3.903, 4.361, 7.922], [7.552, 6.394, 10.927], [1.005, 6.893, 7.959], [4.42, 4.039, 6.408], [9.868, 6.897, 5.957], [5.35, 7.718, 11.422], [9.759, 1.08, 11.399], [9.535, 0.22, 5.278], [8.294, 2.97, 7.908], [9.451, 1.673, 9.898], [2.951, 1.506, 12.039], [8.001, 0.454, 5.811], [0.483, 0.132, 6.013], [3.167, 1.306, 5.834], [6.786, 10.088, 5.073], [8.024, 4.979, 6.224], [1.754, 5.382, 11.072], [6.236, 1.261, 15.289], [7.553, 4.871, 11.599], [7.524, 7.674, 7.088], [7.779, 2.079, 5.632], [0.487, 0.898, 7.46], [6.848, 8.511, 9.378], [8.594, 4.826, 12.846], [7.997, 10.326, 7.34], [5.934, 3.531, 6.614], [3.774, 6.914, 6.044], [8.104, 2.47, 9.488], [1.804, 2.342, 11.24], [5.459, 1.825, 12.578], [7.532, 3.424, 6.556], [4.481, 3.235, 16.673], [3.947, 5.738, 8.795], [5.308, 9.598, 5.684], [4.627, 8.132, 5.332], [0.841, 7.464, 6.435], [4.285, 0.281, 5.266], [6.838, 1.534, 9.9], [8.544, 0.945, 12.366], [1.977, 8.312, 15.357], [5.681, 10.356, 14.69], [4.343, 5.45, 5.58], [10.418, 6.617, 9.134], [3.059, 3.194, 15.788], [7.926, 3.857, 10.364], [1.809, 6.257, 12.377], [2.258, 3.872, 11.374], [2.984, 5.864, 10.054], [4.073, 0.246, 14.139], [1.712, 0.873, 5.201], [8.259, 5.429, 14.398], [6.098, 4.478, 12.168], [3.608, 3.202, 20.92], [6.404, 8.343, 17.445], [9.705, 5.247, 15.16], [8.808, 8.449, 22.875], [1.062, 8.422, 17.593], [10.105, 3.198, 22.503], [2.194, 8.45, 21.402], [4.857, 3.198, 22.505], [6.329, 10.198, 21.113], [6.516, 1.496, 17.347], [6.971, 4.674, 15.052], [8.858, 6.697, 20.917], [9.024, 10.208, 18.774], [8.808, 1.451, 22.875], [10.105, 6.697, 22.503], [10.106, 10.197, 22.504], [7.442, 1.448, 21.399], [0.504, 4.972, 16.743], [2.223, 6.576, 17.359], [3.705, 3.368, 18.74], [2.449, 4.766, 15.376], [8.857, 10.197, 20.918], [3.559, 8.451, 22.878], [3.291, 6.71, 15.463], [2.5, 10.147, 17.311], [3.559, 4.955, 22.879], [2.193, 4.951, 21.403], [3.73, 6.566, 18.76], [7.898, 6.996, 14.07], [0.75, 4.948, 22.925], [3.559, 1.451, 22.878], [8.809, 4.95, 22.876], [1.08, 6.7, 21.114], [5.394, 9.307, 15.878], [8.859, 3.198, 20.917], [6.002, 8.447, 22.923], [10.478, 10.22, 17.174], [6.33, 3.198, 21.114], [10.25, 6.95, 17.039], [4.856, 10.197, 22.504], [1.034, 1.528, 17.568], [7.627, 8.447, 19.218], [6.001, 1.448, 22.926], [4.895, 1.289, 18.483], [1.08, 3.198, 21.116], [1.08, 10.2, 21.115], [7.443, 4.948, 21.4], [7.379, 3.241, 17.388], [2.192, 1.45, 21.403], [8.937, 6.676, 18.738], [10.146, 8.465, 19.049], [7.442, 8.449, 21.4], [3.697, 10.191, 18.878], [4.978, 4.936, 18.668], [2.194, 1.741, 15.635], [3.608, 10.199, 20.919], [4.856, 6.697, 22.503], [6.329, 6.698, 21.112], [3.609, 6.701, 20.919], [7.641, 1.417, 19.204], [7.804, 4.965, 19.345], [0.751, 8.448, 22.927], [2.152, 3.421, 17.37], [2.408, 1.475, 19.215], [8.92, 3.262, 18.745], [2.39, 8.428, 19.25], [10.136, 1.478, 19.036], [0.751, 1.448, 22.927], [10.176, 4.967, 18.59], [6.001, 4.947, 22.925], [4.898, 8.531, 18.741], [2.56, 4.954, 19.375], [7.508, 10.159, 17.31], [4.959, 3.102, 10.304], [10.391, 7.748, 13.461], [2.649, 10.242, 15.408], [6.386, 9.707, 13.397], [4.313, 7.167, 13.86], [3.904, 2.969, 14.206], [5.948, 3.46, 13.916], [4.788, 6.759, 16.801], [3.466, 7.483, 12.096], [2.162, 8.712, 11.429], [6.322, 4.969, 17.079], [6.789, 0.55, 11.894], [7.46, 6.674, 17.306], [6.168, 7.694, 13.342], [10.196, 3.026, 17.001]]}, "structure_after_r2SCAN": {"cell_angstrom": [10.5, 10.5, 28.0], "elements": "O Si O Si O O O O O O Si O Si O O O O Si O Si O O O Si O O Si O O O O Si Si Si O O Si O Si O O O O O O O Si Si Si O Si O Si Si O Si O O O O Si O Si Si O O O O O O Si O O Hf O O Hf Hf Hf Hf O Hf O O Hf O Hf Hf Hf Hf O Hf O O O Hf O O Hf Hf O O O O O O O O O O O Hf Hf O O O O O Hf O Hf Hf O Hf Hf O O O Hf O O O O O O O Hf O O O O O O O O Ba Ba Mg O O O Mg O Mg O Mg Mg O Mg O", "tags": "0111001110100100101001000110011000001110001100011101000001111011111110112112122221121222211112211221122221221212112122212112111222211211111212111111111111111111", "positions_angstrom": [[3.092, 1.121, 7.439], [1.025, 9.239, 10.407], [5.491, 5.946, 9.32], [6.289, 7.159, 10.169], [2.183, 6.984, 5.648], [3.866, 6.94, 7.688], [1.854, 2.146, 9.525], [10.42, 8.08, 9.901], [0.381, 2.166, 11.896], [9.058, 6.115, 8.357], [3.996, 1.582, 13.01], [5.565, 9.463, 7.281], [1.804, 0.98, 8.404], [0.406, 5.506, 10.182], [3.583, 2.873, 5.625], [0.832, 9.074, 6.286], [0.008, 10.186, 11.254], [8.568, 6.41, 6.847], [1.755, 10.057, 9.19], [7.041, 9.083, 7.842], [3.903, 4.361, 7.922], [7.532, 6.349, 10.844], [1.005, 6.893, 7.959], [4.42, 4.039, 6.408], [9.868, 6.897, 5.957], [5.319, 7.724, 11.288], [9.741, 1.118, 11.375], [9.535, 0.22, 5.278], [8.294, 2.97, 7.908], [9.469, 1.66, 9.847], [2.917, 1.461, 11.8], [8.001, 0.454, 5.811], [0.483, 0.132, 6.013], [3.167, 1.306, 5.834], [6.786, 10.088, 5.073], [8.024, 4.979, 6.224], [1.767, 5.412, 11.082], [6.192, 1.284, 14.946], [7.493, 4.814, 11.494], [7.524, 7.674, 7.088], [7.779, 2.079, 5.632], [0.487, 0.898, 7.46], [6.881, 8.514, 9.365], [8.575, 4.726, 12.682], [7.997, 10.326, 7.34], [5.934, 3.531, 6.614], [3.774, 6.914, 6.044], [8.099, 2.405, 9.441], [1.758, 2.385, 11.149], [5.439, 1.723, 12.313], [7.532, 3.424, 6.556], [4.418, 3.08, 16.378], [3.947, 5.738, 8.795], [5.308, 9.598, 5.684], [4.627, 8.132, 5.332], [0.841, 7.464, 6.435], [4.285, 0.281, 5.266], [6.854, 1.42, 9.761], [8.482, 1.021, 12.283], [1.917, 8.278, 15.041], [5.643, 10.344, 14.42], [4.343, 5.45, 5.58], [10.407, 6.646, 9.134], [3.008, 3.122, 15.467], [7.84, 3.791, 10.27], [1.857, 6.262, 12.397], [2.254, 3.892, 11.318], [2.986, 5.902, 10.045], [4.045, 0.172, 13.839], [1.712, 0.873, 5.201], [8.238, 5.364, 14.209], [6.042, 4.418, 12.056], [3.488, 3.18, 20.565], [6.303, 8.33, 17.158], [9.704, 5.198, 14.914], [8.689, 8.426, 22.52], [0.971, 8.408, 17.272], [9.986, 3.175, 22.148], [2.074, 8.428, 21.047], [4.738, 3.176, 22.149], [6.209, 10.176, 20.757], [6.397, 1.47, 17.056], [6.952, 4.617, 14.851], [8.738, 6.674, 20.562], [8.924, 10.19, 18.431], [8.688, 1.428, 22.519], [9.985, 6.675, 22.147], [9.987, 10.174, 22.148], [7.323, 1.425, 21.044], [0.481, 4.938, 16.495], [2.129, 6.53, 17.023], [3.61, 3.318, 18.418], [2.455, 4.7, 15.052], [8.738, 10.174, 20.562], [3.44, 8.428, 22.523], [3.217, 6.644, 15.172], [2.39, 10.132, 16.975], [3.439, 4.932, 22.524], [2.073, 4.928, 21.048], [3.635, 6.522, 18.435], [7.881, 6.927, 13.865], [0.63, 4.926, 22.57], [3.439, 1.429, 22.522], [8.689, 4.927, 22.52], [0.96, 6.677, 20.759], [5.297, 9.358, 15.639], [8.739, 3.176, 20.561], [5.882, 8.425, 22.568], [10.369, 10.191, 16.824], [6.211, 3.175, 20.759], [10.18, 6.938, 16.709], [4.737, 10.175, 22.149], [0.937, 1.485, 17.228], [7.527, 8.427, 18.876], [5.881, 1.425, 22.57], [4.809, 1.246, 18.226], [0.96, 3.176, 20.76], [0.96, 10.178, 20.76], [7.324, 4.925, 21.044], [7.306, 3.179, 17.057], [2.072, 1.427, 21.048], [8.852, 6.668, 18.395], [10.049, 8.456, 18.714], [7.323, 8.426, 21.044], [3.596, 10.16, 18.543], [4.87, 4.89, 18.332], [2.119, 1.694, 15.26], [3.488, 10.177, 20.564], [4.736, 6.675, 22.148], [6.209, 6.675, 20.757], [3.489, 6.678, 20.564], [7.541, 1.396, 18.863], [7.679, 4.951, 18.952], [0.631, 8.426, 22.572], [2.086, 3.362, 17.018], [2.293, 1.446, 18.864], [8.835, 3.233, 18.407], [2.284, 8.401, 18.899], [10.041, 1.441, 18.692], [0.631, 1.425, 22.572], [10.083, 4.957, 18.29], [5.881, 4.924, 22.57], [4.797, 8.509, 18.444], [2.446, 4.916, 19.007], [7.409, 10.148, 16.981], [4.973, 3.044, 10.185], [10.344, 7.719, 13.428], [2.595, 10.193, 15.084], [6.4, 9.648, 13.184], [4.355, 7.175, 13.693], [3.897, 2.912, 13.92], [5.994, 3.271, 13.804], [4.693, 6.758, 16.518], [3.469, 7.521, 12.0], [2.105, 8.7, 11.403], [6.33, 4.96, 16.878], [6.799, 0.459, 11.686], [7.395, 6.695, 16.948], [6.181, 7.65, 13.191], [10.131, 3.014, 16.701]]}, "run_times": ["melt and quench of 2 cells with the learned potential PET-MAD, 64 runs (160 atoms): 1,922 to 4,741 s each on 4 vCPUs (AMD EPYC, Intel Xeon).", "r²SCAN relaxation, 128 runs (160 atoms): 96 to 1,049 s each on 16 vCPUs (AMD EPYC, Intel Xeon).", "HSE06 single point, 4 runs (160 atoms): 416 to 700 s each on 16 vCPUs (AMD EPYC, Intel Xeon)."]}